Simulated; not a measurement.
{"material": "P-62m Pd₂Si(10-10) on Fd-3m TiW(110) [bcc (110)]", "family": "joints between two conductors", "design": {"substrate": "TiW", "film": "Pd2Si", "fit": 1}, "method": "One abrupt interface between two stoichiometric slabs in vacuum, at 0 K, with the film strained to the substrate. Indices are on the axes of each space group's standard setting. Each crystal was relaxed beforehand in r²SCAN+rVV10 in VASP. The learned potential PET-MAD ranked its faces and endings, and with D3 chose the arrangement, and but for magnetic metals and some other magnets set the film's thinning and inner displacements and each slab's far face, which DFT holds as they are. r²SCAN+rVV10 in our DFT code (PAW, 480 eV, dipole correction) relaxed up to 6 Å on each side of the interface, and the same atoms of each slab alone, for up to three pairs of endings. The values are those of the pair with the highest work of separation less the cost of its two cuts, which is the potential's less what the bare slabs gain in DFT.", "check_against_measurements": {"summary": "The works were compared with published values for 30 pairs. The 6 pairs of solid elements, whose values rest on estimated surface energies, were 0.27 J/m² off (root mean square), but the 24 of a metal on a carbide, nitride or boride, mostly measured as liquid drops and then raised by 28% (the median by which the solid metals' calculated surface energies exceed their liquids' measured surface tensions), were 1.3 J/m² too high on average, and their differences hardly beat predicting none (1.15 against 1.26 J/m²). The work functions of 41 faces, nearly all of elements, were 0.31 eV off, and 0.11 eV too low on average. Works between other compounds, and the distance, are unchecked. About a fifth of the library was added after this comparison: most of its magnets, ordered alloys and semimetals, every crystal of over 24 atoms, and those with Pr, Nd or a noble gas.", "properties": {"work of separation": {"bar": "missed, with an error in a change of 1.18 J/m², against a bar of 0.45 and 1.44 for predicting no change", "least_change_taken_as_resolved": "1.45 J/m²"}, "contact potential": {"bar": "missed, with an error in a change of 0.41 eV, against a bar of 0.30 and 0.82 for predicting no change", "least_change_taken_as_resolved": "0.45 eV"}}}, "warnings": ["TiW is a small ordered cell, which stands for a crystal whose mixed atoms are usually disordered.", "Nothing tests how far the two crystals would react in time, or whether this interface could be grown. Other faces, endings or oxygen contents can give very different values."], "substrate": {"formula": "TiW", "space_group": "Fd-3m", "lattice_lengths_A": [6.341, 6.341, 6.341], "face": "(110)", "cells_in_the_ending": 1, "outer_planes_before_relaxing": "Ti₂W₂, Ti₂W₂ at 2.2 Å", "on_the_relaxed_bare_face": "each element's outermost atom lies at a depth of 0.0 Å for Ti and 0.2 Å for W", "bare_work_function_eV": 4.61}, "film": {"formula": "Pd2Si", "space_group": "P-62m", "lattice_lengths_A": [6.466, 6.466, 3.492], "face": "(10-10)", "cells_in_the_ending": 1, "outer_planes_before_relaxing": "Pd, Si at 0.4 Å, Pd at 0.7 Å, Pd at 1.9 Å", "on_the_relaxed_bare_face": "each element's outermost atom lies at a depth of 0.0 Å for Pd and 0.5 Å for Si", "note": "The lattice lengths are the unstrained crystal's, and the bare levels the strained film's.", "bare_work_function_eV": 4.7}, "fit": "4 cells of Pd₂Si(10-10) on 3 of TiW(110), with [1-210] along [001], in 85.3 Å² and 180 atoms; the film is strained by −1.9% and −3.7% in the plane and +4.0% along its normal", "values": {"work_of_separation_J_per_m2": 4.21, "shortest_distance_across_A": 2.5, "contact_potential_eV": 0.09}, "standard_errors": {"work_of_separation_J_per_m2": 0.09, "contact_potential_eV": 0.09}, "definitions": {"work_of_separation_J_per_m2": "The energy to part the interface into two relaxed slabs, with the film still strained.", "shortest_distance_across_A": "The shortest distance between an atom of the substrate and one of the film.", "contact_potential_eV": "The film's work function less the substrate's, on the bare faces that join.", "standard_errors": "Rough allowances for tied endings, a field in a slab, charge in r²SCAN's bands or a semimetal's gap on the k-mesh. They aren't statistical, and leave out the method's own error."}, "search": ["the learned potential PET-MAD, with D3's dispersion, relaxed 30 placings of 3 pairs of endings, and has a work of separation of 4.56 J/m² for this one", "TiW ends, before relaxing and in one cell of its face, in Ti₂W₂, Ti₂W₂ at 2.2 Å", "Pd₂Si ends, before relaxing and in one cell of its face, in Pd, Si at 0.4 Å, Pd at 0.7 Å, Pd at 1.9 Å", "TiW's indices are on its ordered cell's axes, and its (110) is the (110) face of its parent bcc"], "other_endings": ["in the same DFT with Pd₂Si ending in Pd, Si at 0.3 Å, Pd at 0.7 Å, Pd₂Si at 2.2 Å, which ranks 0.06 J/m² behind: contact potential +0.27 eV and work of separation 4.03 J/m², with a bare work function of 4.88 eV for Pd₂Si and Pd–Ti nearest across (its joined cell's furthest atom, of Pd, moved 0.74 Å)", "in the same DFT with Pd₂Si ending in Pd₂Si, Pd at 1.5 Å, Si at 1.9 Å, Pd at 2.2 Å, which ranks 0.23 J/m² behind: contact potential +0.15 eV and work of separation 3.98 J/m², with a bare work function of 4.76 eV for Pd₂Si and Pd–Ti nearest across (its joined cell's furthest atom, of Pd, moved 0.73 Å)", "another pair of endings ties with the first, in this ranking or in the potential's alone, so its values could have come first"], "bonding": "shortest distance across 2.50 Å (Pd–Ti, the film's atom first); contacts within 1.17 times their covalent radii and 0.7 Å of both atoms' shortest: Pd–Ti 14.1 per nm² at 2.50–3.22 Å, Si–Ti 9.4 per nm² at 2.55–3.14 Å, Pd–W 14.1 per nm² at 2.58–3.05 Å, Si–W 4.7 per nm² at 2.60–2.70 Å", "structure": {"cell_A": [[0.0, 6.341, 0.0], [-13.452, 0.0, 0.0], [0.0, 0.0, 43.2]], "symbols": "Ti Ti W W Ti Ti W W Ti Ti W W Ti Ti W W Ti Ti W W Ti Ti W W Ti Ti W W Ti Ti W W Ti Ti W W Ti Ti W W Ti Ti W W Ti Ti W W Ti Ti W W Ti Ti W W Ti Ti W W Ti Ti W W Ti Ti W W Ti Ti W W Pd Pd Si Pd Si Pd Pd Si Pd Pd Pd Si Pd Si Pd Pd Si Pd Pd Pd Si Pd Si Pd Pd Si Pd Pd Pd Si Pd Si Pd Pd Si Pd Pd Pd Si Pd Si Pd Pd Si Pd Pd Pd Si Pd Si Pd Pd Si Pd Pd Pd Si Pd Si Pd Pd Si Pd Pd Pd Si Pd Si Pd Pd Si Pd Pd Pd Si Pd Si Pd Pd Si Pd Pd Pd Si Pd Si Pd Pd Si Pd Pd Pd Si Pd Si Pd Pd Si Pd Pd Pd Si Pd Si Pd Pd Si Pd", "substrate_atoms": 72, "positions_from_the_learned_potential_A": [[-8.97, 4.78, 7.09], [-6.72, 3.15, 7.09], [-6.72, 0.0, 7.27], [-8.97, 1.57, 7.27], [-6.73, 1.59, 9.37], [-8.97, 6.34, 9.37], [-8.97, 3.18, 9.33], [-6.73, 4.75, 9.33], [-8.97, 4.76, 11.59], [-6.73, 3.17, 11.59], [-6.73, 0.0, 11.59], [-8.97, 1.59, 11.59], [-6.72, 1.59, 13.83], [-8.96, 6.34, 13.82], [-8.96, 3.17, 13.82], [-6.71, 4.76, 13.83], [-8.97, 4.75, 16.05], [-6.7, 3.18, 16.06], [-6.72, 0.0, 16.09], [-8.96, 1.6, 16.07], [-6.8, 1.68, 18.25], [-8.86, 0.02, 18.23], [-9.03, 3.21, 18.26], [-6.71, 4.69, 18.23], [-4.48, 4.78, 7.09], [-2.24, 3.15, 7.09], [-2.24, 0.0, 7.27], [-4.48, 1.57, 7.27], [-2.24, 1.59, 9.37], [-4.48, 6.34, 9.37], [-4.49, 3.18, 9.33], [-2.24, 4.75, 9.33], [-4.48, 4.76, 11.59], [-2.24, 3.17, 11.59], [-2.24, 0.0, 11.59], [-4.48, 1.59, 11.59], [-2.25, 1.59, 13.84], [-4.48, 0.01, 13.86], [-4.48, 3.18, 13.84], [-2.25, 4.76, 13.83], [-4.48, 4.8, 16.13], [-2.26, 3.19, 16.07], [-2.24, 0.01, 16.09], [-4.48, 1.57, 16.12], [-2.16, 1.68, 18.26], [-4.49, 0.07, 18.59], [-4.48, 3.13, 18.29], [-2.24, 4.7, 18.22], [-13.45, 4.78, 7.09], [-11.21, 3.15, 7.09], [-11.21, 0.0, 7.27], [-0.0, 1.57, 7.27], [-11.21, 1.59, 9.37], [-0.0, 6.34, 9.37], [-0.0, 3.18, 9.33], [-11.21, 4.75, 9.33], [0.0, 4.76, 11.59], [-11.21, 3.17, 11.59], [-11.21, 0.0, 11.59], [0.0, 1.59, 11.59], [-11.21, 1.59, 13.83], [-0.01, 6.34, 13.82], [-0.0, 3.17, 13.82], [-11.21, 4.76, 13.81], [-13.44, 4.75, 16.05], [-11.2, 3.15, 16.07], [-11.2, 0.02, 16.06], [-13.44, 1.6, 16.07], [-11.2, 1.44, 18.44], [-0.08, 0.03, 18.22], [-13.38, 3.21, 18.27], [-11.2, 4.77, 18.15], [-1.15, 4.71, 35.79], [-2.83, 0.62, 36.11], [-1.15, 2.27, 36.04], [-2.83, 2.97, 34.47], [-2.83, 5.36, 34.16], [-1.15, 0.84, 33.8], [-1.15, 3.97, 32.5], [-2.83, 2.12, 32.18], [-2.83, 6.11, 31.84], [-1.15, 1.42, 30.27], [-2.83, 3.61, 30.27], [-1.15, 5.31, 30.27], [-2.83, 6.13, 28.7], [-2.83, 2.13, 28.32], [-1.15, 4.0, 28.0], [-1.15, 0.83, 26.72], [-2.83, 5.3, 26.39], [-2.83, 2.96, 26.02], [-1.14, 4.58, 24.4], [-2.82, 0.45, 24.44], [-1.13, 2.17, 24.4], [-2.91, 2.92, 22.84], [-2.71, 5.27, 22.5], [-0.96, 0.76, 22.34], [-1.35, 3.61, 20.66], [-3.28, 2.21, 20.5], [-2.35, 6.28, 20.27], [-4.51, 4.71, 35.79], [-6.19, 0.62, 36.11], [-4.51, 2.27, 36.04], [-6.19, 2.97, 34.47], [-6.19, 5.36, 34.16], [-4.51, 0.84, 33.8], [-4.51, 3.97, 32.5], [-6.19, 2.12, 32.18], [-6.19, 6.11, 31.84], [-4.51, 1.42, 30.27], [-6.19, 3.61, 30.27], [-4.51, 5.31, 30.27], [-6.19, 6.13, 28.7], [-6.19, 2.13, 28.32], [-4.51, 4.0, 28.0], [-4.51, 0.83, 26.72], [-6.19, 5.3, 26.39], [-6.19, 2.96, 26.02], [-4.51, 4.61, 24.46], [-6.2, 0.44, 24.44], [-4.51, 2.12, 24.48], [-6.11, 2.91, 22.85], [-6.29, 5.27, 22.49], [-4.51, 0.69, 22.11], [-4.5, 4.44, 20.84], [-5.74, 2.26, 20.49], [-6.64, 6.32, 20.27], [-7.87, 4.71, 35.79], [-9.56, 0.62, 36.11], [-7.87, 2.27, 36.04], [-9.56, 2.97, 34.47], [-9.55, 5.36, 34.16], [-7.88, 0.84, 33.8], [-7.87, 3.97, 32.5], [-9.55, 2.12, 32.18], [-9.56, 6.11, 31.84], [-7.88, 1.42, 30.27], [-9.56, 3.61, 30.27], [-7.87, 5.31, 30.27], [-9.56, 6.13, 28.7], [-9.56, 2.13, 28.32], [-7.87, 4.0, 28.0], [-7.87, 0.83, 26.72], [-9.56, 5.3, 26.39], [-9.56, 2.96, 26.02], [-7.88, 4.58, 24.39], [-9.62, 0.48, 24.54], [-7.89, 2.16, 24.41], [-9.59, 2.97, 22.75], [-9.65, 5.29, 22.71], [-8.05, 0.73, 22.35], [-7.68, 3.68, 20.69], [-9.16, 1.71, 20.4], [-9.77, 5.57, 20.4], [-11.24, 4.71, 35.79], [-12.92, 0.62, 36.11], [-11.24, 2.27, 36.04], [-12.92, 2.97, 34.47], [-12.92, 5.36, 34.16], [-11.24, 0.84, 33.8], [-11.24, 3.97, 32.5], [-12.92, 2.12, 32.18], [-12.92, 6.11, 31.84], [-11.24, 1.42, 30.27], [-12.92, 3.61, 30.27], [-11.24, 5.31, 30.27], [-12.92, 6.13, 28.7], [-12.92, 2.13, 28.32], [-11.24, 4.0, 28.0], [-11.24, 0.83, 26.72], [-12.92, 5.3, 26.39], [-12.92, 2.96, 26.02], [-11.24, 4.57, 24.48], [-12.86, 0.49, 24.55], [-11.24, 2.19, 24.36], [-12.87, 3.0, 22.73], [-12.84, 5.31, 22.73], [-11.26, 0.79, 22.14], [-11.19, 3.15, 20.42], [-13.23, 1.71, 20.41], [-12.73, 5.5, 20.4]], "relaxed_positions_A": [[-8.97, 4.78, 7.09], [-6.72, 3.15, 7.09], [-6.72, 0.0, 7.27], [-8.97, 1.57, 7.27], [-6.73, 1.59, 9.37], [-8.97, 6.34, 9.37], [-8.97, 3.18, 9.33], [-6.73, 4.75, 9.33], [-8.97, 4.76, 11.59], [-6.73, 3.17, 11.59], [-6.73, 0.0, 11.59], [-8.97, 1.59, 11.59], [-6.71, 1.58, 13.84], [-8.96, 6.34, 13.82], [-8.97, 3.16, 13.82], [-6.72, 4.76, 13.83], [-8.98, 4.73, 16.04], [-6.72, 3.19, 16.04], [-6.72, -0.0, 16.08], [-8.97, 1.59, 16.04], [-6.84, 1.71, 18.26], [-8.85, -0.01, 18.21], [-9.07, 3.21, 18.27], [-6.73, 4.69, 18.22], [-4.48, 4.78, 7.09], [-2.24, 3.15, 7.09], [-2.24, 0.0, 7.27], [-4.48, 1.57, 7.27], [-2.24, 1.59, 9.37], [-4.48, 6.34, 9.37], [-4.49, 3.18, 9.33], [-2.24, 4.75, 9.33], [-4.48, 4.76, 11.59], [-2.24, 3.17, 11.59], [-2.24, 0.0, 11.59], [-4.48, 1.59, 11.59], [-2.25, 1.58, 13.84], [-4.48, 0.02, 13.89], [-4.48, 3.18, 13.84], [-2.25, 4.76, 13.84], [-4.48, 4.78, 16.14], [-2.25, 3.19, 16.05], [-2.24, 0.0, 16.08], [-4.48, 1.59, 16.12], [-2.14, 1.7, 18.27], [-4.49, 0.1, 18.58], [-4.48, 3.15, 18.28], [-2.22, 4.7, 18.21], [-13.45, 4.78, 7.09], [-11.21, 3.15, 7.09], [-11.21, 0.0, 7.27], [-0.0, 1.57, 7.27], [-11.21, 1.59, 9.37], [-0.0, 6.34, 9.37], [-0.0, 3.18, 9.33], [-11.21, 4.75, 9.33], [0.0, 4.76, 11.59], [-11.21, 3.17, 11.59], [-11.21, 0.0, 11.59], [0.0, 1.59, 11.59], [-11.21, 1.57, 13.84], [-0.0, 6.34, 13.82], [-0.0, 3.16, 13.83], [-11.21, 4.75, 13.81], [-13.44, 4.73, 16.04], [-11.21, 3.14, 16.05], [-11.21, -0.0, 16.04], [-13.44, 1.59, 16.04], [-11.2, 1.45, 18.41], [-0.1, 0.01, 18.21], [-13.36, 3.2, 18.28], [-11.21, 4.77, 18.17], [-1.15, 4.76, 35.83], [-2.83, 0.66, 36.14], [-1.15, 2.31, 36.08], [-2.83, 3.02, 34.51], [-2.83, 5.4, 34.2], [-1.15, 0.88, 33.84], [-1.15, 4.02, 32.53], [-2.83, 2.17, 32.22], [-2.83, 6.16, 31.87], [-1.15, 1.46, 30.3], [-2.83, 3.65, 30.3], [-1.15, 5.35, 30.3], [-2.83, 6.17, 28.73], [-2.83, 2.18, 28.36], [-1.15, 4.05, 28.03], [-1.15, 0.88, 26.75], [-2.83, 5.35, 26.42], [-2.83, 3.0, 26.05], [-1.15, 4.6, 24.42], [-2.82, 0.47, 24.47], [-1.13, 2.19, 24.44], [-2.9, 2.92, 22.86], [-2.72, 5.29, 22.52], [-0.98, 0.77, 22.32], [-1.35, 3.62, 20.65], [-3.28, 2.21, 20.51], [-2.41, 6.25, 20.26], [-4.51, 4.76, 35.83], [-6.19, 0.66, 36.14], [-4.51, 2.31, 36.08], [-6.19, 3.02, 34.51], [-6.19, 5.4, 34.2], [-4.51, 0.88, 33.84], [-4.51, 4.02, 32.53], [-6.19, 2.17, 32.22], [-6.19, 6.16, 31.87], [-4.51, 1.46, 30.3], [-6.19, 3.65, 30.3], [-4.51, 5.35, 30.3], [-6.19, 6.17, 28.73], [-6.19, 2.18, 28.36], [-4.51, 4.05, 28.03], [-4.51, 0.88, 26.75], [-6.19, 5.35, 26.42], [-6.19, 3.0, 26.05], [-4.51, 4.63, 24.47], [-6.2, 0.47, 24.47], [-4.51, 2.15, 24.51], [-6.12, 2.92, 22.86], [-6.29, 5.29, 22.52], [-4.51, 0.68, 22.15], [-4.51, 4.4, 20.88], [-5.74, 2.24, 20.5], [-6.6, 6.28, 20.26], [-7.87, 4.76, 35.83], [-9.56, 0.66, 36.14], [-7.87, 2.31, 36.08], [-9.56, 3.02, 34.51], [-9.55, 5.4, 34.2], [-7.87, 0.88, 33.84], [-7.87, 4.02, 32.53], [-9.55, 2.17, 32.22], [-9.56, 6.16, 31.87], [-7.88, 1.46, 30.3], [-9.56, 3.65, 30.3], [-7.87, 5.35, 30.3], [-9.56, 6.17, 28.73], [-9.56, 2.18, 28.36], [-7.87, 4.05, 28.03], [-7.87, 0.88, 26.75], [-9.56, 5.35, 26.42], [-9.56, 3.0, 26.05], [-7.87, 4.6, 24.42], [-9.59, 0.5, 24.57], [-7.89, 2.18, 24.45], [-9.59, 2.98, 22.78], [-9.58, 5.29, 22.73], [-8.04, 0.75, 22.33], [-7.67, 3.67, 20.67], [-9.2, 1.72, 20.41], [-9.79, 5.58, 20.41], [-11.24, 4.76, 35.83], [-12.92, 0.66, 36.14], [-11.24, 2.31, 36.08], [-12.92, 3.02, 34.51], [-12.92, 5.4, 34.2], [-11.24, 0.88, 33.84], [-11.24, 4.02, 32.53], [-12.92, 2.17, 32.22], [-12.92, 6.16, 31.87], [-11.24, 1.46, 30.3], [-12.92, 3.65, 30.3], [-11.24, 5.35, 30.3], [-12.92, 6.17, 28.73], [-12.92, 2.18, 28.36], [-11.24, 4.05, 28.03], [-11.24, 0.88, 26.75], [-12.92, 5.35, 26.42], [-12.92, 3.0, 26.05], [-11.24, 4.61, 24.46], [-12.89, 0.5, 24.57], [-11.24, 2.2, 24.41], [-12.88, 2.99, 22.77], [-12.91, 5.3, 22.74], [-11.25, 0.74, 22.23], [-11.2, 3.16, 20.45], [-13.21, 1.72, 20.42], [-12.7, 5.54, 20.41]], "largest_force_eV_per_A": 0.019}, "run_times": ["structure search with the learned potential PET-MAD and D3 (180 atoms): 188 s on 16 vCPUs (Intel Xeon).", "r²SCAN+rVV10 relaxation of a slab in our DFT code, 7 runs (72 to 180 atoms): 232 to 1,909 s each on 16 vCPUs (AMD EPYC, Intel Xeon).", "r²SCAN+rVV10 single point of a slab in our DFT code, 3 runs (180 atoms): 410 to 610 s each on 60 vCPUs (AMD EPYC, Intel Xeon).", "r²SCAN+rVV10 single point of a slab in our DFT code, 4 runs (72 to 108 atoms): 137 to 328 s each on 16 vCPUs (Intel Xeon)."]}